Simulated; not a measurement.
{"formula": "HoVO4", "space_group": "I4_1/amd", "property": "Seebeck coefficient against doping and temperature", "of": {"carriers": "holes"}, "method": {"name": "Boltzmann equation at a constant relaxation time, on HSE06's bands without spin–orbit coupling, as our own script fitted them to its levels and r²SCAN's", "program": "Our DFT code and BoltzTraP2 26.3.1", "known_error": "In our only tests with gaps over 1 eV in r²SCAN, on three oxides and TiCoSb, whose gaps reach 2.2 eV, it fell short of all 14 measured coefficients, typically by a third. Those tests were with spin–orbit coupling."}, "notes": ["BoltzTraP2 interpolated the bands from 112 k-points that symmetry leaves distinct, and misses further points near the edges by about 1 meV.", "Each mass is that of one parabolic band with as many holes and the same conductivity or Seebeck coefficient.", "The values without an axis are for grains of all orientations side by side.", "While one sign of carrier conducts, the coefficient depends on how the relaxation time changes with energy, and not on its length. The second set of values has scattering in proportion to the density of states, which in doped crystals missed measurements by more, nearly always falling short, and sometimes had the wrong sign.", "Doping only moves the Fermi level in the static crystal's bands, which is crude at 10²¹ per cm³. Phonon drag and polarons are left out, and whether the crystal can be so doped or so heated isn't calculated.", "The remaining notes are on the crystal's structure and ground state.", "Ho is calculated as trivalent, with its 4f electrons held in the core, so their moment and levels are left out. Its PAW file is pslibrary's, regenerated with an added f projector that was set by agreement with VASP.", "The gap in r²SCAN is usually too narrow, but the 4f levels that are left out, above all Pr's and Tb's, can really lie inside a wide gap, and make the real one narrower still."], "caution": "Some of these results are doubtful; see the notes after them.", "values": {"net_doping_per_cm3": [1e+18, 1e+19, 1e+20, 1e+21], "seebeck_coefficient_microvolt_per_K": {"300 K": [713, 515, 318, 141], "600 K": [819, 621, 424, 236], "900 K": [873, 674, 476, 282]}, "seebeck_coefficient_with_scattering_by_density_of_states_microvolt_per_K": {"300 K": [668, 470, 274, 95], "600 K": [755, 557, 360, 174], "900 K": [817, 618, 421, 231]}, "seebeck_coefficient_by_axis_microvolt_per_K": {"a": {"300 K": [704, 506, 309, 133], "600 K": [810, 612, 415, 228], "900 K": [866, 668, 470, 276]}, "c": {"300 K": [749, 551, 353, 166], "600 K": [846, 648, 450, 256], "900 K": [888, 690, 492, 294]}}, "conductivity_over_relaxation_time_1e18_per_ohm_m_s": {"300 K": [0.0072, 0.072, 0.72, 7.3], "600 K": [0.0073, 0.073, 0.73, 7.3], "900 K": [0.0072, 0.072, 0.72, 7.2]}, "conductivity_over_relaxation_time_by_axis_1e18_per_ohm_m_s": {"a": {"300 K": [0.0087, 0.086, 0.86, 8.2], "600 K": [0.0081, 0.081, 0.81, 7.9], "900 K": [0.0077, 0.077, 0.77, 7.6]}, "c": {"300 K": [0.0043, 0.043, 0.44, 5.3], "600 K": [0.0057, 0.057, 0.57, 6.1], "900 K": [0.0062, 0.062, 0.62, 6.4]}}, "fermi_level_below_the_valence_band_top_eV": {"300 K": [-0.15, -0.09, -0.03, 0.05], "600 K": [-0.36, -0.24, -0.12, 0.02], "900 K": [-0.59, -0.41, -0.23, -0.04]}, "conductivity_mass_in_electron_masses": {"300 K": [3.9, 3.9, 3.9, 3.9], "600 K": [3.9, 3.9, 3.9, 3.9], "900 K": [3.9, 3.9, 3.9, 3.9]}, "seebeck_mass_in_electron_masses": {"300 K": [5.5, 5.5, 5.5, 5.6], "600 K": [6.2, 6.3, 6.3, 6.5], "900 K": [6.3, 6.3, 6.3, 6.3]}, "highest_power_factor_over_relaxation_time_1e10_W_per_m_K2_s": {"300 K": 14, "600 K": 41, "900 K": 57}, "doping_at_that_power_factor_per_cm3": {"300 K": 1e+21, "600 K": 1e+21, "900 K": 1e+21}, "seebeck_coefficient_at_that_power_factor_microvolt_per_K": {"300 K": 141, "600 K": 236, "900 K": 282}, "gap_of_these_bands_eV": 4.48}, "structure": {"origin_choice": 2, "cell": {"a": 7.09, "c": 6.25}, "sites": [["Ho", "4a", 0, 0.75, 0.125], ["V", "4b", 0, 0.25, 0.375], ["O", "16h", 0, 0.0653, 0.2001]], "relaxed_in": "r²SCAN", "starting_structure": "a measured one from the Crystallography Open Database"}, "ground_state": {"method": "r²SCAN", "program": "our DFT code", "energy_above_hull_meV_per_atom": 0, "magnetic_order_without_4f_moments": "none"}, "notes_on_the_results": {"notes": ["The bands are r²SCAN's, corrected by a fit to HSE06's own levels at 57 k-points. Near the edges the fit misses a point that is left out of it by about 2 meV, on average.", "The bands have a gap of 4.48 eV, against a gap of 3.33 eV in r²SCAN. The 4f electrons of Ho are held in the core. That leaves out their moments, which would scatter the carriers, and their levels, which may lie in the gap and trap them.", "Within 0.3 eV of their top, the valence bands have maxima at Γ (one valley), at a point near k = (0, 0, 0.4) (2 valleys, 0.16 eV lower) and at the zone-boundary point k = (0.5, 0, 0.5) (one valley, 0.16 eV lower). Here k is in the reciprocal axes of the conventional cell. Valleys with a barrier of under 15 meV between them count as one.", "These bands leave out spin–orbit coupling, which our DFT code can't give with the PAW files that we made to hold 4f in the core. It would change the coefficient wherever it splits or moves a band's edge. In VASP's r²SCAN, the bands have a gap of 3.33 eV with it, and a gap of 3.33 eV without.", "The highest power factor is sought among the dopings of 10¹⁷ to 10²¹ per cm³ that give the coefficient the carriers' own sign, and leave the Fermi level within 0.5 eV of the gap. At 300, 600 and 900 K it is still rising at one of those limits.", "The remaining notes are on the crystal's structure and ground state.", "Only estimates put some other structures of this formula higher, so one may still be lower. They rest partly on a stored DFT result in our DFT code's r²SCAN+rVV10, shifted by a fit to the scale of our DFT code's r²SCAN, and partly on structures that a learned potential relaxed, and DFT didn't."]}, "run_times": {"this_property": ["Our DFT code, r²SCAN single point with band energies, 3 runs (12 atoms, 4×4×4 k-mesh): from 5 s (bands at 9 k-points) to 11 s (bands at 104 k-points) on 4 vCPUs (AMD EPYC), summing to 22 s.", "Gaussian-process model of a hybrid's correction to the bands, 3 runs: 1 to 3 s each on 4 vCPUs (Intel Xeon), summing to 6 s.", "Our DFT code, HSE06 single point with band energies, 2 runs (12 atoms, 32 k-points, light settings): 99 s (bands at 20 k-points) and 1.9 min (bands at 28 k-points) on 16 vCPUs (AMD EPYC).", "BoltzTraP2, band interpolation and Boltzmann transport (12 atoms, 12 bands, 112 irreducible k-points): 8 s on 4 vCPUs (Intel Xeon).", "BoltzTraP2, band interpolation and search for valleys (12 atoms, 12 bands, 112 irreducible k-points): 4 s on 4 vCPUs (Intel Xeon).", "Together these used 60 vCPU-minutes."]}}